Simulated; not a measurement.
{"formula": "SrCaCuO3", "space_group": "Immm", "property": "random alloy", "of": {"alloy": "(Sr1-xCax)2CuO3", "x": 0.5}, "method": {"name": "r²SCAN on a special quasirandom cell of 60 atoms, at 0 K and without the entropy of mixing; the gap is HSE06's without spin–orbit coupling, from that cell's highest filled level to its lowest empty one", "program": "The DFT code, and icet 4.0 for the arrangement", "known_error": "In our tests on nine magnetic oxides of copper, HSE06's gap was always wider than the measured one, by 1.4 eV on average."}, "notes": ["The gap is that of one small arrangement, whose outermost levels may lie on a few atoms, so it can differ in a larger cell.", "Without a U, r²SCAN's gap in a compound with moments on an open d shell can be several times too narrow, or missing.", "r²SCAN can choose the wrong magnetic order for an end member, or give one to a crystal that really has none.", "The distances are means over each shared site's 7 nearest atoms."], "values": {"band_gap_eV": 3.17, "mixing_energy_meV_per_atom": 14.2, "interaction_parameter_eV_per_shared_site": 0.17, "formation_energy_eV_per_atom": -2.354, "net_spin_moment_μB_per_atom": 0.0, "mean_sizes_of_spin_moments_in_atomic_spheres_μB": {"Cu": 0.47}, "density_g_per_cm3": 4.92, "volume_Å3_per_atom": 13.45, "volume_above_vegards_law_percent": 0.2, "mean_nearest_neighbour_distances_Å": {"Sr–O": 2.56, "Ca–O": 2.49}}, "structure": {"cell": {"a": 3.385, "b": 3.844, "c": 12.398}, "sites": [[{"Sr": 0.5, "Ca": 0.5}, "4i", 0, 0, 0.3517], ["Cu", "2a", 0, 0, 0], ["O", "2d", 0.5, 0, 0.5], ["O", "4i", 0, 0, 0.1574]], "relaxed_in": "r²SCAN", "starting_structure": "one between the relaxed Sr2CuO3 and Ca2CuO3, both begun in the structure of Sr2CuO3, which is a measured one from the Crystallography Open Database"}, "ground_state": {"method": "r²SCAN", "program": "dft", "energy_above_hull_meV_per_atom": 14}, "notes_on_the_results": {"notes": ["The cell's spins were started in the antiferromagnetic order that was found for Ca2CuO3. No other start was tried, so a lower state may exist, and a real alloy's spins may be disordered. The mixing energy is taken from each end member's own lowest state, which for Sr2CuO3 is antiferromagnetic.", "The structure is the supercell's average, in Sr2CuO3's symmetry, and the atoms lie up to 0.16 Å from its sites. A learned potential took the relaxation's first steps, and DFT finished it.", "The formation energy is relative to fcc Ca, fcc Sr (ferromagnetic in r²SCAN, unlike the real metal; the moments lower it by about 8 meV per atom), fcc Cu and O₂ molecules.", "Another structure of this formula, one from the Materials Project in space group Imm2, lies 6 meV per atom above the crystal."]}, "run_times": {"this_property": ["r²SCAN single point, 23 runs: from 4 s (6 atoms, 336 k-points, light settings) to 14 s (12 atoms, 196 k-points, spin-polarised, light settings) on 4 vCPUs, summing to 2.9 min.", "r²SCAN single point, 10 runs (spin-polarised): from 5 s (12 atoms, 200 k-points, light settings) to 3.0 min (60 atoms, 48 k-points) on 16 vCPUs (AMD EPYC), summing to 4.6 min.", "r²SCAN relaxation, 4 runs: from 10 s (6 atoms, 480 k-points, 5 steps) to 16 s (12 atoms, 60 k-points, spin-polarised, 6 steps) on 4 vCPUs, summing to 49 s.", "r²SCAN relaxation, 7 runs: from 8 s (6 atoms, 1,125 k-points, 5 steps) to 71 s (60 atoms, 12 k-points, spin-polarised, 4 steps) on 16 vCPUs (AMD EPYC), summing to 2.1 min.", "r²SCAN single point with band energies, 7 runs (spin-polarised): from 14 s (12 atoms, 240 k-points, bands at 15 k-points) to 8.1 min (60 atoms, 48 k-points, bands at 104 k-points) on 16 vCPUs (AMD EPYC), summing to 18 min.", "The learned potential PET-MAD, first guess at the structure, which DFT may not use (6 atoms): 10 s on 4 vCPUs (AMD EPYC).", "The learned potential PET-OMat, relaxations of the shaken end members, with the choice of their supercell (60 atoms): 21 s on 4 vCPUs (Intel Xeon).", "icet and the learned potential PET-OMat, search for a special quasirandom structure, and its relaxation to start DFT from (60 atoms): 31 s on 4 vCPUs (AMD EPYC).", "HSE06 single point with band energies (60 atoms, 8 k-points, bands at 3 k-points, spin-polarised): 4.1 min on 32 vCPUs (AMD EPYC).", "Together these used 9.0 vCPU-hours.", "Its runs, timed or not, include those on its pure end members."]}}